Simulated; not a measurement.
{"formula": "C3H5N", "space_group": "Pnma", "property": "spin–orbit splittings at the band edges", "method": {"name": "r²SCAN with spin–orbit coupling", "program": "dft", "known_error": "In our tests on 11 semiconductors with no atom heavier than tellurium, r²SCAN's split-off energies were typically 5% under the measured ones (in Carrier and Wei, arXiv:cond-mat/0403409), while its gaps are usually too narrow, and its spin splittings have had only one test against measurement (Sakano et al., arXiv:1205.3005)."}, "notes": ["The bands, and so the gap, were made self-consistent with spin–orbit coupling, with no atom moved.", "The crystal has an inversion, which with time reversal keeps every level twofold, so no band's spins are split.", "The remaining notes are on the crystal's structure and ground state.", "In a crystal of molecules, the gap in r²SCAN+rVV10 was typically 35 to 45% narrower than by G₀W₀ in our tests."], "values": {"r²SCAN_gap_without_the_coupling_eV": 6.61, "r²SCAN_gap_with_the_coupling_eV": 6.61, "valence_top_at": "Γ", "conduction_bottom_at": "Γ", "valence_spin_splitting_meV": 0, "valence_spin_splitting_coefficient_α_eV_Å": 0, "conduction_spin_splitting_meV": 0, "conduction_spin_splitting_coefficient_α_eV_Å": 0}, "structure": {"cell": {"a": 7.252, "b": 6.33, "c": 7.159}, "sites": [["C", "4c", 0.1131, 0.25, 0.1514], ["C", "4c", 0.2239, 0.25, 0.8223], ["C", "4c", 0.2772, 0.25, 0.0173], ["H", "4c", 0.1642, 0.25, 0.2947], ["H", "8d", 0.0276, 0.11, 0.1318], ["H", "8d", 0.1365, 0.6108, 0.5403], ["N", "4c", 0.1806, 0.25, 0.667]], "relaxed_in": "r²SCAN+rVV10", "starting_structure": "a measured one from the Crystallography Open Database"}, "ground_state": {"method": "r²SCAN+rVV10", "program": "dft", "energy_above_hull_meV_per_atom": 175, "magnetic_order": "none"}, "notes_on_the_results": {"notes": ["Without the coupling, neither edge is a threefold level that lies clear of the other bands, so no split-off energy is given.", "The remaining notes are on the crystal's structure and ground state.", "Its volume ends 9% smaller than in the measured structure from which it began. The calculation leaves out thermal and zero-point expansion."]}, "run_times": {"this_property": ["r²SCAN single point (36 atoms, 36 k-points): 8 s on 4 vCPUs (AMD EPYC).", "r²SCAN single point (36 atoms, 120 k-points): 6 s on 16 vCPUs (AMD EPYC).", "r²SCAN single point with band energies (36 atoms, 36 k-points, bands at 55 k-points): 6 s on 16 vCPUs (AMD EPYC).", "r²SCAN single point with band energies (36 atoms, 36 k-points, bands at 4 k-points): 8 s on 4 vCPUs (AMD EPYC).", "r²SCAN+SOC single point with band energies (36 atoms, 36 k-points, with a search for the band edges over many further k-points): 9 s on 16 vCPUs (AMD EPYC).", "Together these used 6.7 vCPU-minutes."]}}